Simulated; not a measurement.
{"formula": "KGaPu2Cl8", "space_group": "P2/m", "property": "magnetic ground state among collinear orders", "method": {"name": "r²SCAN+rVV10", "program": "dft", "known_error": "On compounds of Ce, Yb and the actinides in our tests, it told rightly whether a magnet has a net moment or is an antiferromagnet in 29 of 41, and gave moments to 30 of 43 that have no magnetic order."}, "notes": ["The moments are spins alone, and a site's is that within a sphere whose radius is about 0.4 of its atom's shortest bond.", "A partly filled 5f shell has several states in r²SCAN, and a calculation can end in one that is up to 0.1 eV per atom above the lowest, with another gap and another ranking of the magnetic orders.", "The moments on plutonium are the spins alone, without the orbital moment, which opposes the spin and is usually as large or larger. The real moments on plutonium, and their order, may be quite different, or they may vanish. With five 5f electrons plutonium's real moment is about 1 μB at most, and with six it is zero, so a larger spin here doesn't mean a larger real moment.", "r²SCAN puts the filled 5f levels of plutonium too high and the empty ones too low, so the real gap may be much wider than r²SCAN's, as it was by 1.5 to 2 eV in our tests of three dioxides. Spin–orbit coupling, which is left out, splits the 5f bands of plutonium, and may change the band gap markedly."], "caution": "Some of these results are doubtful; see the notes after them.", "structure": {"cell": {"a": 7.153, "b": 9.522, "c": 4.734, "beta": 91.02}, "sites": [["K", "1a", 0, 0, 0], ["Ga", "1b", 0, 0.5, 0], ["Pu", "2l", 0.5, 0.2512, 0.5], ["Cl", "2m", 0.2769, 0, 0.5075], ["Cl", "2n", 0.2732, 0.5, 0.5063], ["Cl", "4o", 0.2737, 0.2529, 0.0017]], "relaxed_in": "r²SCAN+rVV10", "starting_structure": "a calculated one from the Alexandria database"}, "values": {"magnetic_order": "ferromagnetic", "kind_of_order_is_decided_in_this_method": false, "net_moment_μB_per_formula_unit": 10.0, "magnetisation_T": 0.36, "site_moments_μB": {"Pu": 4.79}, "list_of_orders": [{"order": "spins opposed in all of the Pu–Pu pairs at 4.67 Å, all at 4.73 Å, none at 4.78 Å and all at 7.17 Å", "energy_meV_per_magnetic_atom": -11.9}, {"order": "spins opposed in none of the Pu–Pu pairs at 4.67 Å, none at 4.73 Å, none at 4.78 Å and all at 7.17 Å", "energy_meV_per_magnetic_atom": -7.8}, {"order": "spins opposed in none of the Pu–Pu pairs at 4.67 Å, none at 4.73 Å, all at 4.78 Å and none at 7.17 Å", "energy_meV_per_magnetic_atom": -7.6}, {"order": "spins opposed in all of the Pu–Pu pairs at 4.67 Å, none at 4.73 Å, none at 4.78 Å and all at 7.17 Å", "energy_meV_per_magnetic_atom": -6.7}, {"order": "parallel spins", "energy_meV_per_magnetic_atom": 0}]}, "ground_state": {"method": "r²SCAN+rVV10", "program": "dft", "energy_above_hull_meV_per_atom": 80}, "notes_on_the_results": {"notes": ["By their coarse meshes of k-points, the list's energies can be several meV off.", "The crystal's relaxation moved far from the starting structure.", "The magnetic order is undecided, since the lowest states are too close to rank with confidence. One of them has opposed spins and no net moment, and the values are for another.", "This is the lowest state found from 21 collinear starts. The list's distances and energies, per Pu, are from rougher runs with fewer k-points, on the structure to which parallel spins first relaxed. With the two compared states relaxed and with the full k-points, the best other state lies 0.4 meV per Pu higher. The gap depends on the order: in r²SCAN+rVV10 and on the same k-points, another state, with opposed spins and no net moment, has a gap that is 0.13 eV wider. The list leaves out further states, from −6.6 up.", "The rougher runs and the final ones disagree by far more than their k-points explain, so they probably reached different fillings of the orbitals. So the differences from parallel spins in the list aren't couplings of the spins, and the order is in doubt.", "Its bands and formation energy have no values with spin–orbit coupling, since the further runs for that didn't find the crystal's gap again, even without the coupling.", "The sizes of their spin moments in μB with the coupling, and in brackets without it, are: Pu 4.62 (4.78), net 9.70 (10.00) per formula unit."]}}